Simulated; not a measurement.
{"film": "amorphous In–Si oxide (In:Si = 5:1)", "defect": "one H in an oxygen vacancy", "series": "Single H atoms in oxygen vacancies in amorphous In–Si oxide (In:Si = 5:1), from site to site", "method": "Plane-wave PAW DFT in our DFT code, at the one k-point (¼, ¼, ¼) and at the film's own fixed lattice. r²SCAN found the structures, with the middle of a smooth cutoff at 330 eV in the searches and then at 540 eV. HSE06, DD-PBE0 and HISS are single points at those structures, at 510 eV. DD-PBE0 has 1/ε∞ = 0.274 of exact exchange, by the film's calculated ε∞, and HISS is a double range-separated hybrid. An even number of electrons was relaxed without spin, and then tested for a lower magnetic state in r²SCAN, but in the hybrids only at saddles with a narrow gap. \"HSE06, relaxed\" is no single point, but has each structure converged again in HSE06. At each charge DFT relaxed starting structures about the site, and for a full shell that stayed there a learned potential proposed more. The lowest form at the site was taken, which needn't be the lowest in the cell. Where hops were searched, it then settled, step by step, into any lower minimum that it reaches with its electrons kept, either over less than 0.2 eV or, if that minimum is no hop away, by a way no higher than its lowest hop. Values are for the settled form unless they say otherwise. Only forms with the H on metal were searched, and a hydroxyl beside trapped electrons may lie lower, as one did by 1.1 eV in r²SCAN in a cell of amorphous SnO₂. Further electrons count as the defect's if a metal within 4.2 Å of the H has a good share of them, so their trap may be a new bond beside it. Some starts at −1 moved metals, an O or the H by 1 to 3 Å to make room for one, and how fast such a form arises is unknown. The learned potential followed up only the first round of those starts, and only where that gave a new or lower form. A formation energy has the Fermi level at the conduction edge, counts O from ½O₂ and H from ½H₂ at rest, and has Kumagai and Oba's correction for a charge's images. A level (q/q′) is the Fermi level at which those charges tie. Levels are counted from the same method's conduction edge in the perfect cell, with its atoms at rest, so a negative one is in the gap and a positive one in the band. That edge is at Γ, from a 2×2×2 mesh. Electrons that spread over more than a quarter of the atoms are the band's, and give no value. Atoms' shares and charges, lengths and harmonic wavenumbers are r²SCAN's. A free energy adds the ideal gas and three modes for each atom that comes or goes, and no other change in the film's vibrations or edges. To see whether the glass itself had relaxed, each full shell's form was undone, with any missing O put back in the best of up to 25 holes. A form one hop away wasn't, and may include such a gain. It's the end of one of the lowest few hops, and others may end lower. A metal counts as bonded to O and to H within 2.65 and 2.45 Å for In and 2.15 and 1.95 Å for Si. A bond to O is broken or made if it passes that by 0.15 Å on both sides. Coordinates are in Å from the O, the vacant site, the H or the middle of two H.", "film's_making": "The film is modelled by 6 cubic and periodic cells of 155 atoms, with no surface and no hydrogen of their own. They're fully oxidised (In at +3, Si at +4), so no cation dopes them, and they have no carriers. A learned potential cooled each from a melt, at 30 K/ps from 1,900 to 700 K, at no pressure. Its cations began mixed at random, and cells so small can't show whether they would separate. r²SCAN relaxed the cells to zero pressure, though a cube keeps a shear stress, mostly of 1 to 2 GPa, and aged them: it put a vacancy (neutral, and +2) or a proton at each O, or a hydride beside each metal atom, relaxed, undid that and relaxed again, and kept forms that were over 0.04 eV lower with no O–O or metal–metal bond. A wider search can still find lower ones. A sputtered or ALD film isn't made so, and its structure may differ.", "known_errors": "A random sample of defects was repeated, across some tens of amorphous oxides of In or Sn with various other cations. At the same structures, 34 r²SCAN levels differed in VASP by 0.03 eV, and 70 formation energies by 0.05 (root mean squares; 2 and 4% of the gap). From each method's conduction edge, 136 levels lay on average 0.53 eV higher in r²SCAN than in the RPA with G₀W₀'s edge, and 0.38 higher in HSE06 (20 and 14% of G₀W₀'s gap). DD-PBE0's and HISS's differed from the RPA's by 2 and 4% of it (root mean squares), though their gaps are 19 and 23% wider. None of those was a one-electron level, or that of a hydroxyl's own search. The following tests are of the same methods in amorphous In–Ga–Zn oxides, and not in this film. At 34 sites r²SCAN's search was repeated with twice the effort and another seed. Of their 60 forms, 49 kept their energy within 0.05 eV. Seven came out lower, by up to 0.4 eV (about 30% of r²SCAN's gap), and four higher, by up to 0.75. Forms in five compositions were relaxed again in cells eight times as large, in r²SCAN at the lower cutoff and with no new search. Some bare vacancies then gave their electrons to the band, and fell by 0.4 to 1.5 eV (30% of r²SCAN's gap or more), so the small cell can hold forms that a film wouldn't. They were all three neutral ones whose filled level lay within 0.3 eV of the conduction edge, three of 13 from there to 0.7, and seven of nine at +1 within 0.6, but none of 13 deeper forms. With electrons kept at the defect, 39 levels moved by 0.05 eV (root mean square; 4% of that gap), and 81 formation energies by 0.06, but 20 others, in which more than five atoms move over 0.5 Å, by 0.18 (15%). Those tests were made before starts that rearrange the film were added at −1. With about twice the starts, that form's energy then stayed within 0.05 eV at 11 of 16 sites, fell at two, by up to 0.7 eV (about half of r²SCAN's gap), and rose at three, by up to 0.5. In cells eight times as large, 20 forms with two electrons trapped beside one H were relaxed again too. Five of the nine whose filled level lay over r²SCAN's conduction edge or within 0.3 eV of it gave them to the band, but none of 11 deeper ones. With their electrons kept, their levels moved by 0.05 eV (root mean square; 3% of r²SCAN's gap).", "lab_check": "Nothing that this method gives for defects in this film has been checked against measurements. Against six measured amorphous oxides with Sn or Mg, HSE06's gaps were on average 31% too narrow, and HISS's and DD-PBE0's 12 and 15% off (root mean squares). What follows is of the same method in oxides of In, Ga and Zn alone. We found no measured thermodynamic level or formation energy of this defect in an amorphous film, so those and their trends with composition are unchecked. In crystalline ZnO, r²SCAN makes H on an O site a shallow donor, as is observed. Five of hydrogen's harmonic wavenumbers in crystalline ZnO and In₂O₃ were 5.3% from measured ones in r²SCAN (root mean square, with the stretches' anharmonicity taken out), which just misses our bar of 5%. This defect's two were 8% low and 5% high. HSE06's gap of amorphous InGaZnO₄ is 21% under measured ones, and DD-PBE0's and HISS's are 8 to 9% over.", "cell": {"atoms": "In50 Si10 O95", "side_Å": 12.69, "film's_density_g/cm³": 6.14}, "site": "cell 5, site 101 (In2Si), an O that was chosen at random, apart from its cell's others", "that_O_in_the_perfect_film": {"its_metals_(and_how_many_O_each_has)": "Si at 1.63 Å (4 O), In at 2.10 Å (5 O), In at 2.40 Å (6 O)", "Bader_charge_e": -1.54, "electron's_potential_energy_over_the_mean_at_O_eV": -0.69, "atoms_within_3.5_Å_xyz": "O 0.00 0.00 0.00; Si 1.03 -1.13 -0.56; In -1.97 0.74 -0.04; In 0.64 1.36 -1.87; O 2.05 -0.20 -1.44; O 1.71 -1.84 0.73; O 0.36 -2.37 -1.38; In 0.15 -1.68 2.32; O -1.48 1.53 -2.00; O 1.09 0.08 2.88; O -2.83 -1.20 -0.55; O -1.99 -1.39 2.09; In 2.31 1.45 1.78; O 1.11 3.03 -0.83; O 0.07 -0.33 -3.37; O -2.28 2.07 1.60"}, "cell's_gap_eV": {"r²SCAN": 1.48, "HSE06": 2.53, "DD-PBE0": 3.47, "HISS": 3.5, "HSE06, relaxed": 2.61}, "calculated_static_permittivity_in_the_correction": 13.7, "charges": [{"charge": "+1", "starting_structures": "28", "hydrogen_is": "H on metal", "hydrogen": [{"nearest_O_Å": 2.542, "its_metals": "In at 1.77 Å (4 O), In at 2.09 Å (5 O)", "Bader_charge_e": -0.39}], "from_the_chosen_site_Å": 1.15, "film's_change": {"furthest_move": "O by 1.49 Å", "move_over_0.5_Å": "12 O, 3 In and 1 Si", "bonds_broken": "9 In–O", "bonds_made": "9 In–O and 1 Si–O"}, "atoms_within_3.5_Å_xyz": "H 0.00 0.00 0.00; In -1.34 0.96 -0.64; In 0.74 -1.31 1.46; O -1.47 -1.44 1.49; O 2.22 0.54 -1.18; O 1.74 0.46 1.92; Si 2.37 -1.06 -1.35; O -2.52 -0.96 -1.15; O 2.43 -1.70 0.15; O 1.13 -1.91 -2.03; O -0.62 1.50 -2.54; O -1.67 2.48 0.87; In -1.90 -2.76 -0.18; O 0.16 -3.35 0.56; In 2.90 1.74 0.61", "H's_wavenumbers_cm⁻¹": [1631, 779, 526], "formation_energy_eV": {"r²SCAN": 2.84, "HSE06": 2.84, "DD-PBE0": 3.24, "HISS": 3.35, "HSE06, relaxed": 2.88}, "of_which_the_images'_correction_in_r²SCAN_eV": 0.06, "to_add_for_a_free_energy_eV": {"note": "Those two gases can't be in equilibrium together. In H₂, water sets a far lower potential for O, which wasn't calculated."}}, {"charge": "0", "starting_structures": "10, of which 10 gave electrons to the conduction band", "no_form": "r²SCAN found none here, and the hybrids weren't tried."}, {"charge": "−1", "starting_structures": "66, of which 27 gave electrons to the conduction band, 2 went to another place or bonding and 2 trapped their charge elsewhere in the film", "hydrogen_is": "H on metal", "hydrogen": [{"nearest_O_Å": 2.398, "its_metals": "Si at 1.46 Å (3 O)", "Bader_charge_e": -0.72}], "trapped_electrons": {"of_the_highest_filled_level": "In with 4 O has 20% (and gains 0.68 e), In with 5 O has 11% (and gains 0.33 e)", "closest_of_those_metals": "In–In at 3.16 Å, against 3.76 in the perfect film"}, "from_the_chosen_site_Å": 1.17, "film's_change": {"furthest_move": "O by 2.24 Å", "move_over_0.5_Å": "4 O and 2 In", "bonds_broken": "6 In–O", "bonds_made": "7 In–O"}, "atoms_within_3.5_Å_xyz": "H 0.00 0.00 0.00; Si 1.36 -0.47 -0.26; O -2.24 -0.84 -0.19; O 1.04 1.93 1.01; O 1.14 -1.89 -1.06; O 2.04 -0.92 1.20; In -0.96 2.39 0.66; O 2.37 0.56 -1.07; O -0.46 2.31 -1.41; O 0.35 -0.03 -2.80; In 0.65 -0.99 2.94; In -1.47 0.84 -2.69; O -1.47 -0.74 2.82; In -2.02 -2.32 1.25; In 1.80 2.68 -0.84; O 0.08 -2.86 1.81", "H's_wavenumbers_cm⁻¹": [2261, 964, 794], "trapped_electrons'_Kohn–Sham_level_eV": {"r²SCAN": -0.14, "HSE06": -0.61, "DD-PBE0": -1.41, "HISS": -1.05, "HSE06, relaxed": -0.75}, "formation_energy_eV": {"r²SCAN": 5.03, "HSE06": 4.76, "DD-PBE0": 4.42, "HISS": 4.86, "HSE06, relaxed": 4.69}, "of_which_the_images'_correction_in_r²SCAN_eV": 0.06, "to_add_for_a_free_energy_eV": {"note": "Those two gases can't be in equilibrium together. In H₂, water sets a far lower potential for O, which wasn't calculated."}}], "level_(+1/−1)_from_the_conduction_edge_eV": {"r²SCAN": 1.09, "HSE06": 0.96, "DD-PBE0": 0.59, "HISS": 0.76, "HSE06, relaxed": 0.91}, "stable_charge_at_the_conduction_edge,_before_any_hop": {"r²SCAN": "+1", "HSE06": "+1", "DD-PBE0": "+1", "HISS": "+1", "HSE06, relaxed": "+1"}, "those_methods_agree_on_it": true, "formation_energy_of_this_site's_vacancy_with_no_H,_before_any_settling_elsewhere,_by_charge_eV": {"+2": {"r²SCAN": 3.54, "HSE06": 3.63, "DD-PBE0": 4.47, "HISS": 4.75, "HSE06, relaxed": 3.7}, "0": {"r²SCAN": 4.16, "HSE06": 3.97, "DD-PBE0": 4.04, "HISS": 4.5, "HSE06, relaxed": 3.96}}, "energy_of_filling_it_from_H₂,_for_each_H,_with_electrons_at_the_conduction_edge_eV": {"from charge 0 to +1": {"r²SCAN": -1.32, "HSE06": -1.13, "DD-PBE0": -0.8, "HISS": -1.15, "HSE06, relaxed": -1.08}, "from charge +2 to +1": {"r²SCAN": -0.7, "HSE06": -0.79, "DD-PBE0": -1.23, "HISS": -1.4, "HSE06, relaxed": -0.82}}, "notes": ["At charge +1, the film doesn't go back once the defect is undone, but in r²SCAN stays 0.61 eV over where it began.", "At charge −1, in r²SCAN, the highest filled level lies over the conduction edge or within 0.3 eV of it, so in a larger cell the band may take its electrons.", "At charge −1, a start whose charge was trapped further off, and so doesn't count as this defect's, lay 0.3 eV lower in the search.", "At charge −1, the film doesn't go back once the defect is undone, but in r²SCAN stays 0.21 eV over where it began."], "note_on_the_runs": "A run of rough relaxations has up to four, with the time of all and the steps of the longest.", "run_times": ["rough r²SCAN relaxations of a search, in our DFT code, 52 runs (155 atoms): 44 to 2,218 s each on 4 vCPUs (AMD EPYC, AMD EPYC 9755, Intel Xeon).", "relaxations with a learned potential, and not DFT, 2 runs (155 atoms): 7 to 8 s each on one shared H100.", "r²SCAN relaxation and single point, in our DFT code, 5 runs (155 atoms): 181 to 608 s each on 8 vCPUs (AMD EPYC, AMD EPYC 9755, Intel Xeon).", "single points in HSE06, DD-PBE0, HISS, with the search for lower states, in our DFT code, 3 runs (155 atoms): 36 to 38 s each on one H100.", "HSE06 relaxation and single point, in our DFT code, 3 runs (155 atoms): 20 to 31 s each on one H100.", "r²SCAN force constants by finite differences, in our DFT code, 3 runs (155 atoms): 158 to 219 s each on 8 vCPUs (AMD EPYC, AMD EPYC 9755).", "the molecule O₂ in each method, in our DFT code (2 atoms): 195 s on 8 vCPUs (AMD EPYC).", "the molecule H₂ in each method, in our DFT code (2 atoms): 158 s on 8 vCPUs (AMD EPYC).", "single points in r²SCAN, HSE06, DD-PBE0, HISS, with the search for lower states, in our DFT code (155 atoms): 107 s on one H100.", "single points in HSE06, with the search for lower states, in our DFT code (155 atoms): 32 s on one H100."]}